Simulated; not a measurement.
{"material": "amorphous Zn₆₅Sn₃₅ oxide", "nominal_atomic_percent": {"O": 57.45, "Sn": 14.89, "Zn": 27.66}, "how_its_cells_were_made": "The learned potential PET-MAD-S 1.6 cooled 6 melts of about 101 atoms (starting temperature 3300 to 3800 K) at 72 to 230 K/ps, with its pressure corrected to DFT's, to 45% of their starting temperature, and then to 300 K in a few ps. VASP, in r²SCAN+rVV10 without spin, then relaxed each glass's atoms and volume at 0 K. Springs kept the hot anions from pairing. So fast a quench leaves more disorder than a real glass has, and the composition may really crystallise or unmix.", "cell": "Number 3 of 6. One cell's values scatter about the glass's.", "atoms_in_the_cell": {"O": 58, "Sn": 15, "Zn": 28}, "structure": {"method": "A learned potential's quench, last relaxed in r²SCAN+rVV10 by our DFT code.", "cubic_cell_side_angstrom": 10.718, "positions_angstrom": {"O": [[4.25, 4.06, 9.02], [8.2, 5.87, 1.07], [6.93, 6.83, 6.84], [9.21, 8.72, 1.72], [1.01, 8.76, 8.82], [8.84, 4.61, 4.87], [6.01, 7.06, 9.7], [2.78, 10.43, 4.35], [3.09, 3.37, 5.92], [4.63, 8.7, 4.91], [3.26, 7.06, 10.2], [1.48, 0.04, 6.87], [1.6, 9.58, 2.02], [7.11, 1.65, 7.84], [7.66, 9.17, 8.4], [4.41, 5.74, 4.89], [1.15, 5.16, 5.57], [9.76, 6.77, 3.41], [5.82, 2.4, 4.96], [0.78, 2.07, 4.62], [4.02, 7.53, 2.27], [0.39, 4.03, 2.8], [6.17, 4.26, 7.26], [1.49, 2.83, 8.13], [3.03, 4.52, 2.87], [4.17, 0.77, 6.97], [6.61, 5.5, 3.09], [4.91, 1.5, 9.87], [1.38, 5.89, 8.43], [8.68, 1.87, 5.06], [10.69, 9.7, 4.08], [0.55, 6.86, 1.04], [9.78, 1.3, 8.42], [4.39, 9.71, 0.21], [7.54, 0.45, 0.14], [5.06, 5.48, 0.95], [10.25, 10.17, 10.43], [5.35, 0.29, 2.73], [7.52, 8.06, 4.38], [6.47, 8.33, 1.91], [9.49, 6.82, 9.54], [2.06, 8.15, 6.26], [8.07, 3.03, 2.47], [3.9, 9.04, 7.99], [5.53, 2.91, 1.94], [10.3, 1.26, 2.24], [2.31, 1.46, 1.94], [2.48, 3.61, 0.36], [7.18, 3.77, 10.16], [1.76, 7.2, 3.59], [9.45, 9.94, 6.47], [3.86, 6.37, 7.29], [7.88, 0.12, 3.08], [2.27, 0.6, 9.7], [10.27, 3.66, 0.01], [6.86, 10.18, 5.56], [9.31, 4.19, 7.61], [9.73, 7.29, 6.48]], "Sn": [[5.96, 2.95, 8.89], [9.66, 3.11, 3.82], [4.62, 5.75, 2.93], [0.6, 0.04, 8.72], [4.92, 7.76, 0.47], [6.22, 9.46, 3.72], [7.95, 7.07, 2.65], [6.88, 4.36, 1.28], [3.3, 9.83, 6.21], [8.01, 8.53, 6.5], [1.21, 0.52, 3.37], [2.55, 7.53, 8.33], [6.64, 1.84, 3.29], [0.24, 8.17, 2.66], [9.05, 10.69, 1.3]], "Zn": [[10.2, 5.95, 5.1], [9.92, 5.48, 0.23], [2.87, 2.54, 9.49], [5.69, 0.4, 0.69], [10.23, 6.0, 7.92], [8.82, 2.36, 6.94], [1.9, 3.76, 4.38], [4.15, 10.68, 8.95], [10.44, 3.22, 8.93], [7.83, 5.0, 6.49], [1.46, 5.62, 2.26], [4.9, 3.92, 5.77], [9.02, 0.0, 4.77], [3.62, 2.89, 1.78], [8.11, 0.24, 8.94], [5.22, 7.15, 6.02], [0.29, 8.9, 6.07], [3.06, 8.75, 3.37], [2.12, 1.84, 6.52], [5.36, 5.78, 8.39], [3.35, 5.16, 10.45], [10.65, 8.18, 10.33], [2.53, 6.48, 5.31], [0.79, 2.83, 1.19], [2.14, 4.53, 7.28], [7.78, 7.52, 9.4], [5.99, 1.0, 6.34], [2.64, 10.56, 0.73]]}}, "density": {"method": "The volume that VASP's r²SCAN+rVV10 gave after the learned potential's quench.", "known_error": "It was 4% from the measured density (root mean square) in 45 oxide glasses and dense films.", "g_per_cm3": 6.12}, "thermal_conductivity": {"method": "Calculated by the harmonic theory of Allen and Feldman, in r²SCAN+rVV10 without spin, by our plane-wave PAW DFT code. That relaxed the cell's atoms again at its volume, to 0.003 eV/Å, and found its force constants by perturbation theory, at 500 eV and Γ. They were interpolated to 4×4×4 wavevectors, with the long-ranged forces of the Born charges. A mode's diffusivity sums its couplings to the others by the heat flux, and we gave that sum's delta function a Gaussian's standard deviation of 0.98 meV, which is four spacings of the lower half of the modes. The modes have Bose–Einstein statistics, and the structure is frozen at every temperature. Anharmonicity, the long free paths of sound waves, any electrons' heat and a film's interfaces are left out.", "known_error": "It usually reads low, and it failed its check on films. For about 55 bulk oxide glasses at room temperature, it gave a median 0.8 of the measured value, and 0.65 to 1.1 for eight in ten. About a quarter of those were measured as diffusivities, which we multiplied by our own heat capacities. For 19 oxide and nitride films the median was 0.8 too, but that range was 0.5 to 1.6, and it predicted the changes between one laboratory's films no better than assuming none. In–Zn and In–Ga–Zn oxides read 0.45 to 0.75, and no oxide of Hf or Zr could be checked. Other temperatures are nearly unchecked, and the cold values can be much lower still, as Si₃N₄'s was at 100 K.", "at_300_k_w_per_m_k": 0.821, "along_x_y_and_z_at_300_k_w_per_m_k": [0.782, 0.878, 0.803], "by_temperature_w_per_m_k": {"100 K": 0.472, "150 K": 0.612, "200 K": 0.708, "250 K": 0.775, "300 K": 0.821, "400 K": 0.877, "500 K": 0.908, "600 K": 0.926}}, "dielectric_response": {"method": "Perturbation theory in r²SCAN+rVV10 by our DFT code, on a shifted 2×2×2 mesh, with the ions' part from the harmonic modes at Γ. One soft mode can dominate that part in a cell.", "known_error": "These weren't themselves checked against measurements. In 356 oxide cells both constants were a median 2% above those of a method in VASP, whose static constant erred by about 25% against measured oxides. That one was 1.6 to 1.8 times too high for five of nine films with much La or Zr, and only 0.4 to 0.6 of the four highest measured constants, those of Nb₂O₅, SrTa₂O₆, LaLuO₃ and a bismuth borate.", "electronic_dielectric_constant": 4.32, "static_dielectric_constant": 20.5, "mean_born_charges_e": {"O": -2.07, "Sn": 3.95, "Zn": 2.17}}, "notes_on_the_results": {"remarks": ["1 of the 6 melts showed Bragg peaks at first, and ended amorphous only when cooled again, faster."]}, "run_times": ["r²SCAN+rVV10 relaxation, perturbation theory with a field and Allen–Feldman sums in our DFT code (101 atoms): 659 s on 16 vCPUs (AMD EPYC)."]}